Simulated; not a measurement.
{"formula": "LaYMg", "space_group": "C2/m", "property": "relaxed structure and formation energy", "method": {"name": "r²SCAN", "program": "dft", "known_error": "On alloys and other crystals with few anions or none in our tests, it missed measured formation enthalpies by 0.05 eV per atom and volumes by 1.5% on average. Its competing phases and elements may have used any of our builds. Put on one zero, their energies agreed within 0.13 meV per atom in nine of ten, but about one magnetic run in fifty ended in another state."}, "notes": ["A learned potential took the relaxation's first steps, and DFT finished it. No distortion of lower symmetry was looked for, except any that an order of spins or orbitals brings, so the crystal may be unstable against one.", "The hull is built from a list of measured and predicted phases of these elements, in the same method. Most of those were relaxed by a learned potential and then loosely by DFT, which in a few left the potential's cell as it was.", "In our tests the cohesive energies of 22 transition metals missed by 0.4 eV per atom on average, and a compound carries its elements' errors in proportion.", "The states at the Fermi level are averaged over about 0.1 eV.", "The formation energy is relative to double hcp La, hcp Y (ferromagnetic in r²SCAN, unlike the real metal; the moments lower that metal by about 40 meV per Y atom) and hcp Mg.", "Our list of phases has no other structure of this formula, so none was compared.", "r²SCAN can give a metal moments that are too large, or that the real one lacks, and can choose the wrong order."], "values": {"formation_energy_eV_per_atom": -0.026, "energy_above_hull_meV_per_atom": 58, "cohesive_energy_eV_per_atom": 3.28, "band_gap_eV": 0.0, "states_at_fermi_level_per_eV_per_atom": 0.84, "unenhanced_sommerfeld_coefficient_mJ_per_K2_per_mol_of_atoms": 1.99, "density_g_per_cm3": 4.41, "volume_Å3_per_atom": 31.62, "magnetic_order": "ferromagnetic", "kind_of_order_is_decided_in_this_method": true, "net_moment_μB_per_formula_unit": 0.38, "dimensions_of_bonding": 3, "is_polar": false, "nearest_neighbours_Å": {"Mg–Mg": 3.01, "Y–Mg": 3.37, "La–Mg": 3.49}, "neighbours": {"La": "2 Mg at 3.49 Å, 5 La (1 at 3.58, 2 at 3.70 and 2 at 3.72 Å) and 5 Y (2 at 3.68, 2 at 3.69 and 1 at 3.87 Å)", "Y": "5 Mg (2 at 3.37, 2 at 3.38 and 1 at 3.76 Å), 3 Y (1 at 3.62 and 2 at 3.70 Å) and 5 La (2 at 3.68, 2 at 3.69 and 1 at 3.87 Å)", "Mg": "4 Mg (2 at 3.01 and 2 at 3.70 Å, the nearest two 76° apart), 5 Y (2 at 3.37, 2 at 3.38 and 1 at 3.76 Å) and 2 La at 3.49 Å"}, "lowest_mixture_of_other_formulas": [{"formula": "LaMg", "space_group": "Pm-3m", "share_of_atoms": 0.667, "formation_energy_eV_per_atom": -0.125, "structure_is_from": "the Materials Project"}, {"formula": "Y", "share_of_atoms": 0.333}], "energy_above_that_mixture_meV_per_atom": 58}, "structure": {"cell": {"a": 12.355, "b": 3.701, "c": 8.877, "beta": 110.77}, "sites": [["La", "4i", 0.1549, 0, 0.086], ["Y", "4i", 0.4885, 0, 0.291], ["Mg", "4i", 0.1869, 0, 0.574]], "relaxed_in": "r²SCAN", "before_relaxation": {"source": "a calculated one from the Alexandria database", "space_group": "C2/m", "cell": {"a": 12.212, "b": 3.676, "c": 8.91, "beta": 111.03}, "sites": [["La", "4i", 0.1537, 0, 0.0798], ["Y", "4i", 0.4901, 0, 0.2911], ["Mg", "4i", 0.1882, 0, 0.58]]}}, "run_times": {"relaxation_and_ground_state": ["The learned potential PET-MAD, first guess at the structure, which DFT may not use (6 atoms): 12 s on 4 vCPUs (AMD EPYC).", "r²SCAN single point, 2 runs (6 atoms): 15 s (288 k-points, light settings) and 19 s (54 k-points, spin-polarised) on 4 vCPUs (Intel Xeon).", "r²SCAN single point, 17 runs (spin-polarised): from 9 s (6 atoms, 288 k-points, light settings) to 71 s (12 atoms, 320 k-points) on 16 vCPUs, summing to 8.0 min.", "r²SCAN relaxation, 3 runs (spin-polarised, 6 steps): from 19 s (6 atoms, 225 k-points) to 1.8 min (12 atoms, 320 k-points) on 16 vCPUs, summing to 2.8 min.", "r²SCAN single point with band energies (6 atoms, 640 k-points, bands at 314 k-points, spin-polarised): 36 s on 16 vCPUs (Intel Xeon).", "Together these used 3.1 vCPU-hours."]}}